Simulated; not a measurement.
{"material": "amorphous Ta₅₅Bi₃₅Ti₁₀ oxide", "family": "optical oxide films and glasses", "design": {"base": "Ta", "second": "Ti", "second_percent": 10, "third": "Bi", "third_percent": 35, "fourth": null, "fourth_percent": 0}, "nominal_atomic_percent": {"Bi": 11.29, "O": 67.74, "Ta": 17.74, "Ti": 3.23}, "method": "The learned potential PET-MAD-S 1.6 cooled 6 melts of about 100 atoms (starting temperature 3800 to 4500 K) at 84 to 99 K/ps, with its pressure corrected to DFT's, to 45% of their starting temperature, and then to 300 K in a few ps. r²SCAN+rVV10 then relaxed each glass's atoms and volume at 0 K. Springs kept the hot anions from pairing. So fast a quench leaves more disorder than a real glass has, and the composition may really crystallise or unmix. VASP then calculated the cells in r²SCAN+rVV10 at one k-point, without spin. A cell counts as relaxed if no force is over 0.15 eV/Å. A learned potential proposes how the ions follow a strain or a field, and directions in which it slides are pinned. That can leave one cell's modulus a fifth too high. The moduli are Voigt's averages, an upper bound. Neighbours are counted within 1.32 times the cation's usual distance to its three nearest anions, and their means are over the cations. The mean bond length averages each kind of bond's median. The formation energy is from the elements' crystals and molecules, whose runs had their own cutoff and k-meshes, with no correction. The electrons' responses are plain r²SCAN's. ε∞ and the Born charges are from our DFT code, by perturbation theory on a 3×3×3 mesh, and the ions' part of κ from its r²SCAN+rVV10 forces at one k-point. For the charges and the ions' part, our DFT code first relaxed each cell's atoms and volume again, in r²SCAN+rVV10. ε∞, the other values and any relaxed structure shown are of the cells as VASP had relaxed them. The spectrum is VASP's, of independent electrons on a 2×2×2 mesh, with the empty bands raised by HSE06's shift. Tauc's line is fitted where α is 30,000 to 200,000 per cm, and no gap is given where it ends well below the cells' lowest transitions. The index is at 633 nm, from our DFT code's ε∞, with that spectrum's dispersion.", "check_against_measurements": {"summary": "Against measurements on dense films and bulk glasses of oxides and oxynitrides, this method's mean error, and its root-mean-square error in a change, were: density 1% low and 5% (45 cases); Young's modulus 18% low and 21% (29 cases); index 1% high and 3% (34 cases); dielectric constant κ 3% low and 37% (76 cases); Tauc gap 13% low and 23% (31 cases, and 1 with no value). Over amorphous materials of all sorts, they were 1% high and 2% for 50 bond lengths, and 1% high and 13% for 53 coordination numbers. No formation energy or thermal conductivity was compared. Those cases had ε∞, the Born charges and the forces from VASP, so the index and κ with our DFT code's haven't been compared with measurements.", "properties": {"density": {"bar": "met", "least_change_taken_as_resolved": "12%"}, "Young's modulus": {"bar": "missed, with an error in a change of 21% (23% among films), against a bar of 11% and 64% for predicting no change", "least_change_taken_as_resolved": "26%"}, "refractive index": {"bar": "missed, with an error in a change of 4.1% among films, against a bar of 3.5% and 19% for predicting no change", "least_change_taken_as_resolved": "7%"}, "dielectric constant κ": {"bar": "missed, with an error in a change of 37% (45% among films), against a bar of 15% and 90% for predicting no change", "least_change_taken_as_resolved": "57%"}, "Tauc gap": {"bar": "missed, with an error in a change of 23%, against a bar of 9% and 39% for predicting no change", "least_change_taken_as_resolved": "26%"}, "mean bond length": {"bar": "missed, with an error in a change of 2.7% among films, against a bar of 2% and 22% for predicting no change", "least_change_taken_as_resolved": "4%"}, "mean coordination number": {"bar": "missed, with an error in a change of 13% (15% among films), against a bar of 10% and 69% for predicting no change", "least_change_taken_as_resolved": "17%"}}}, "density_g_per_cm3": {"mean": 7.752, "standard_error": 0.128, "cells": 6}, "youngs_modulus_gpa": {"mean": 74.386, "standard_error": 3.454, "cells": 5}, "refractive_index": {"mean": 2.221, "standard_error": 0.035, "cells": 4}, "static_dielectric_constant": {"mean": 24.649, "standard_error": 2.247, "cells": 4}, "tauc_gap_ev": {"mean": 4.144, "standard_error": 0.086, "cells": 4}, "mean_coordination": {"mean": 5.741, "standard_error": 0.067, "cells": 6}, "mean_bond_length_angstrom": {"mean": 2.093, "standard_error": 0.009, "cells": 6}, "formation_energy_ev_per_atom": {"mean": -2.599, "standard_error": 0.007, "cells": 6}, "reuss_lower_bound_on_youngs_modulus_gpa": 66.206, "neighbours": {"Bi": {"O": {"number": 5.794, "median_distance_angstrom": 2.326}}, "O": {"Bi": {"number": 0.973, "median_distance_angstrom": 2.326}, "Ta": {"number": 1.536, "median_distance_angstrom": 1.977}, "Ti": {"number": 0.227, "median_distance_angstrom": 1.872}}, "Ta": {"O": {"number": 5.868, "median_distance_angstrom": 1.977}}, "Ti": {"O": {"number": 4.842, "median_distance_angstrom": 1.872}}}, "spectrum": {"note": "Near and below the gap it includes the defect states that so fast a quench leaves.", "photon_energy_ev": [3.1, 3.6, 4.1, 4.6, 5.1, 5.6, 6.1, 6.6, 7.1], "epsilon_2": [0.0, 0.0, 0.023, 0.541, 2.052, 3.967, 5.82, 6.694, 6.746]}, "notes_on_the_results": {"remarks": ["Cell 3 gave no elastic constants. They came out unstable, which this method's noise can cause.", "HSE06's highest filled and lowest empty levels at Γ, which may be a defect's, lie 3.89, 4.00, 4.31, 4.34 eV apart in the cells. It puts the six levels on each side of the gap 0.94 eV further apart, on average, than r²SCAN does.", "Tauc's line is fitted to the cells' mean r²SCAN spectrum of independent electrons, raised by that much, where α is 30,000 to 200,000 cm⁻¹. α first reaches 10,000 cm⁻¹ at 4.30 eV and 100,000 cm⁻¹ at 4.85 eV.", "The cells' own indices are 2.320, 2.200, 2.202, 2.161, and those cells' mean density is 7.745 g/cm³."]}, "run_times": ["r²SCAN response to a field in our DFT code, 8 runs (99 to 103 atoms): 44 to 66 s each on one H100.", "r²SCAN+rVV10 relaxation in our DFT code, 4 runs (99 to 103 atoms): 78 to 154 s each on 8 vCPUs (AMD EPYC, Intel Xeon).", "r²SCAN+rVV10 force constants in our DFT code, along moves proposed by the learned potential PET-MAD-S 1.6, 4 runs (99 to 103 atoms): 182 to 246 s each on 8 vCPUs (AMD EPYC)."]}